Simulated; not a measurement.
{"formula": "K2SnCl6", "space_group": "P2_1/c", "property": "spin–orbit splittings at the band edges", "method": {"name": "r²SCAN with spin–orbit coupling", "program": "dft", "known_error": "In our tests on 11 semiconductors with no atom heavier than tellurium, r²SCAN's split-off energies were typically 5% under the measured ones (in Carrier and Wei, arXiv:cond-mat/0403409), while its gaps are usually too narrow, and its spin splittings have had only one test against measurement (Sakano et al., arXiv:1205.3005)."}, "notes": ["The bands, and so the gap, were made self-consistent with spin–orbit coupling, with no atom moved.", "The crystal has an inversion, which with time reversal keeps every level twofold, so no band's spins are split.", "The remaining notes are on the crystal's structure and ground state.", "The gap of a halide in r²SCAN+rVV10 is typically 25 to 35% too narrow, by our tests."], "caution": "Some of these results are doubtful; see the notes after them.", "values": {"r²SCAN_gap_without_the_coupling_eV": 3.29, "r²SCAN_gap_with_the_coupling_eV": 3.28, "valence_top_at": "Γ", "conduction_bottom_at": "Γ", "valence_spin_splitting_meV": 0, "valence_spin_splitting_coefficient_α_eV_Å": 0, "conduction_spin_splitting_meV": 0, "conduction_spin_splitting_coefficient_α_eV_Å": 0}, "structure": {"cell": {"a": 6.971, "b": 7.027, "c": 12.095, "beta": 124.76}, "sites": [["K", "4e", 0.2633, 0.044, 0.7514], ["Sn", "2a", 0, 0, 0], ["Cl", "4e", 0.1887, 0.0006, 0.2431], ["Cl", "4e", 0.2287, 0.7197, 0.0237], ["Cl", "4e", 0.3086, 0.2065, 0.0293]], "relaxed_in": "r²SCAN+rVV10", "starting_structure": "a calculated one from the Materials Project"}, "ground_state": {"method": "r²SCAN+rVV10", "program": "dft", "energy_above_hull_meV_per_atom": 0, "magnetic_order": "none"}, "notes_on_the_results": {"notes": ["Without the coupling, the valence edge at Γ has three levels within 47 meV. With it, the second pair of levels there lies 35 meV lower than the first, and the third 84 meV lower. The closest fit to one threefold level has a split-off energy of 57 meV. That doesn't count as a value, since without the coupling another level lies only 82 meV beyond them, and may be among those pairs.", "Without the coupling, the conduction edge isn't a threefold level that lies clear of the other bands, so it gets no split-off energy."]}, "run_times": {"this_property": ["r²SCAN single point (18 atoms, 24 k-points): 13 s on 4 vCPUs (AMD EPYC).", "r²SCAN single point (18 atoms, 90 k-points): 14 s on 16 vCPUs (AMD EPYC).", "r²SCAN single point with band energies, 3 runs (18 atoms, 24 k-points): from 9 s (bands at 27 k-points) to 19 s (bands at 69 k-points) on 16 vCPUs (AMD EPYC), summing to 37 s.", "r²SCAN+SOC single point with band energies (18 atoms, 24 k-points, with a search for the band edges over many further k-points): 23 s on 16 vCPUs (AMD EPYC).", "Together these used 21 vCPU-minutes."]}}